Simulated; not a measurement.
{"formula": "Ga4GeSb2Te", "space_group": "I-42m", "property": "point defect", "of": {"defect": "F on Te's site"}, "method": {"name": "DD-RSH-CAM supercell at one k-point, with the atoms held where r²SCAN+rVV10 left them after a search in PBEsol, and corrected for its size", "program": "VASP 6.6.1, with our DFT code for the band gap and the permittivities, and pydefect 0.10.1 for the correction", "known_error": "Seventeen donors' levels were 0.19 eV from measured ones on average, but the six deeper than 0.1 eV were 0.4 off and the worst 1.7."}, "notes": ["Charges from +1 to −3 were calculated, in a supercell of 48 atoms whose images lie 11.3 Å apart. There, at one mean-value k-point, away from Γ, VASP relaxed 18 defect structures with PBEsol, and then, with r²SCAN+rVV10, the best at each charge that the defect held. A relaxation stops, often at its first step in the second functional, once it is predicted to gain under 4 meV more in the first or 8 meV in the second, and that gain is counted. One that runs out of steps may have up to 50 meV left. The size correction (after Kumagai and Oba) uses a static permittivity of 16.1 to 16.5 by axis.", "Only the nearest neighbours are listed, so longer bonds may be left out.", "The remaining notes are on the crystal's structure and ground state.", "The ground state's two gaps alone don't show whether spin–orbit coupling has inverted the bands.", "Without spin–orbit coupling, a narrow gap in r²SCAN+rVV10 of a compound of Sb, Te, Hg or Tl can be too wide as well as too narrow.", "With spin–orbit coupling a gap in r²SCAN+rVV10 is usually too narrow, unless the bands are inverted, so it needn't be nearer the real one than the gap without."], "structure": {"cell": {"a": 6.022, "c": 12.047}, "sites": [["Ga", "8i", 0.228, 0.228, 0.1223], ["Ge", "2a", 0, 0, 0], ["Sb", "4d", 0, 0.5, 0.25], ["Te", "2b", 0, 0, 0.5]], "relaxed_in": "r²SCAN+rVV10", "starting_structure": "a calculated one, made by putting other elements into a structure from the Materials Project or the Crystallography Open Database and relaxing it with the learned potential PET-OMat"}, "values": {"host_band_gap_eV": 0.92, "stable_charges": [1, -1], "transition_levels": [{"charges": "+1/-1", "above_valence_band_eV": 0.64, "below_conduction_band_eV": 0.28}]}, "ground_state": {"method": "r²SCAN+rVV10", "program": "our DFT code", "energy_above_hull_meV_per_atom": 5, "magnetic_order": "none"}, "notes_on_the_results": {"notes": ["VASP then ran DD-RSH-CAM on five of the defect's structures and on the perfect cell, with the atoms held. Those are the states that were stable in r²SCAN or might become so, and the hybrid hasn't tested any other charge. The valence-band top is the perfect cell's highest level, moved by r²SCAN's step from its k-point to the true top, and the gap of 0.9 eV is DD-RSH-CAM's by our DFT code. These values leave out spin–orbit coupling, which narrows the ground state's gap by 0.19 eV. DD-RSH-CAM's share of exact exchange falls from 100% at short range to 7% at long range, which is the inverse of the crystal's electronic permittivity, and is half way between at 0.4 Å.", "As the Fermi level rises through the gap, the defect's charge goes from +1 to −1. (+1/−1) lies 0.64 eV above the valence-band top and 0.28 eV below the conduction-band bottom. It takes more than one electron at once (negative U), and there the charge 0 lies 0.21 eV higher.", "Counting from the valence-band top, the study from r²SCAN+rVV10's energies, in HSE06's gap of 0.9 eV, has (+1/−1) at 0.41 eV; (−1/−3) at 0.86 eV. That puts (+1/−1) 0.50 eV and (−1/−3) 0.05 eV below HSE06's conduction-band bottom.", "At a charge of +1, it has 2 Ga at 2.03 to 2.08 Å, where Te had 4 Ga at 2.75 Å (of which 2 Ga are now 3.74 to 3.84 Å away), and lies 1.0 Å off the site. At a charge of −1, it has 2 Ga at 2.06 Å, where Te had 4 Ga at 2.75 Å (of which 2 Ga are now 3.17 to 3.22 Å away), and lies 1.3 Å off the site, and 2 Ga atoms have moved 0.8 Å towards the defect's site."]}, "run_times": {"this_property": ["Our DFT code, r²SCAN DFPT permittivity and Born charges with their ground state (8 atoms, 200 k-points, further k-points of its own for the field's response): 1.9 min on 4 vCPUs (AMD EPYC 9R05).", "Our DFT code, RPA@r²SCAN dielectric matrix at one q-point with its ground state (8 atoms, 4 k-points, 911 empty bands, 150 eV screening cutoff): 13 s on 16 vCPUs (AMD EPYC).", "Our DFT code, DD-RSH-CAM single point (8 atoms, 75 k-points): 29 s on 16 vCPUs (AMD EPYC).", "Our DFT code, DD-RSH-CAM's screened stand-in single point with band energies (8 atoms, 75 k-points, bands at 2 k-points): 46 s on 16 vCPUs (AMD EPYC).", "Our DFT code, r²SCAN single point, 2 runs (8 atoms): 8 s (75 k-points) and 9 s (200 k-points) on 4 vCPUs (Intel Xeon).", "Our DFT code, r²SCAN single point with band energies, 3 runs (8 atoms, 5×5×5 k-mesh): from 9 s (bands at 4 k-points) to 20 s (bands at 70 k-points) on 4 vCPUs (Intel Xeon), summing to 39 s.", "Our DFT code, HSE06 single point with band energies (8 atoms, 75 k-points, bands at 1 k-point): 53 s on 16 vCPUs (AMD EPYC).", "Our DFT code, r²SCAN DFPT Γ-point phonons, permittivity and Born charges with their ground state (8 atoms, 200 k-points, further k-points of its own for the field's response): 2.4 min on 16 vCPUs (Intel Xeon).", "pydefect, finite-size charge corrections, 23 runs: 2 to 3 s each on 4 vCPUs (AMD EPYC), summing to 59 s.", "Its runs, timed or not, include those on the perfect crystal, and the semilocal search for the defect's structures."]}}